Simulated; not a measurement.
{"material": "amorphous ScSmO₃ on GaN", "family": "amorphous insulators on GaN and silicon carbide", "design": {"channel": "GaN", "host": "Sc", "guest": "Sm", "share": 0.5, "nitrogen": 0}, "what": "one cell of amorphous ScSmO₃", "formula": "Sc20Sm20O60", "method": "Quenched from the melt with the learned potential PET-MAD, which also gave the vibrations, and relaxed with its cell in r²SCAN (our DFT code). The gap with vibrations is from one snapshot, so its difference from the gap at rest is noisy. A gap is at Γ. It passes over one filled level for every 20 anions, and up to as many empty ones that are spread over fewer than ten atoms. The optical permittivity is from r²SCAN in VASP.", "check_against_measurements": {"summary": "Barriers for holes were compared with 18 photoemission values from three groups, mostly of simple oxides on GaN. A change of insulator within one group's values was 0.63 eV off, against 1.03 eV for predicting no change, but among the metal oxides alone it was hardly better than predicting no change. Barriers for electrons failed the same check (1.6 eV off, no better than no change), and oxynitrides, the interface's own dipole and the other properties are unchecked.", "properties": {"barrier for holes": {"bar": "missed, with an error in a change of 0.63 eV, where 0.5 was allowed and predicting no change gives 1.03", "least_change_taken_as_resolved": "0.65 eV"}}, "failed": {"barrier for electrons": "an error in a change of 1.63 eV, against a bar of 0.50 and 1.60 for predicting no change"}}, "known_limit": "Against 12 measured cases on GaN and SiC, ten of this method's conduction edges were within about 0.8 eV, as often high as low. MgO's was about 3 eV too low, and that of an oxide of Al and Ti 1.5 eV too high. So a change in the barrier for electrons between insulators was no better than predicting none. Where our DFT code holds a lanthanide's 4f shell in the core, it uses pslibrary's PAW files with an added f projector. That projector was set by agreement with VASP, so a repeat in VASP isn't wholly independent.", "caveats": ["The learned potential treated Sm as Y. DFT has Sm with its 4f shell in the core, so the edges leave out any 4f levels.", "By our own rule, a cell is partly crystallised if its cations' strongest Bragg peak is over half a perfect crystal's. Glassy ones have 0.15 to 0.4 of it, and some lie between.", "The hybrid's gaps of these glasses can miss those of real films by about 2 eV either way. Silica's is 9.9 eV against a measured 8.9 (Afanas'ev and Stesmans, 2000), and MgO's barriers on GaN are 2.3 eV for holes and 0.1 for electrons, against a measured 1.2 and 2.8 (Supardan and colleagues, 2019)."], "quench_ps": 13.8, "partly_crystallised": false, "density_g_cm3": 5.347, "optical_permittivity_zz": 3.869, "gap_ev": {"r2scan": 4.098, "hse06": 5.088, "dielectric_dependent_pbe0": 5.901, "dielectric_dependent_pbe0_with_vibrations": 5.631}, "cations": {"Sc": {"anions_around": 5.3, "median_bond_angstrom": 2.086}, "Sm": {"anions_around": 6.25, "median_bond_angstrom": 2.355}}, "largest_force_left_ev_angstrom": 0.016, "structure_from_learned_potential": {"lattice_angstrom": [[11.319, 0.0, 0.0], [0.0, 11.319, 0.0], [0.0, 0.0, 11.319]], "sites_fractional": [["O", 0.498, 0.7108, 0.3468], ["Sc", 0.0572, 0.3127, 0.5263], ["Sc", 0.4411, 0.7194, 0.7106], ["Sc", 0.782, 0.4402, 0.9756], ["O", 0.5784, 0.8748, 0.0135], ["O", 0.319, 0.7487, 0.5793], ["O", 0.1767, 0.0381, 0.2414], ["Sc", 0.3526, 0.0727, 0.2909], ["Sc", 0.0351, 0.1397, 0.2929], ["Sm", 0.2347, 0.0909, 0.5466], ["O", 0.7047, 0.9436, 0.2596], ["O", 0.2477, 0.7189, 0.3537], ["Sc", 0.1636, 0.6896, 0.5061], ["Sm", 0.8711, 0.1562, 0.0712], ["O", 0.548, 0.9092, 0.5458], ["O", 0.6517, 0.4052, 0.5633], ["O", 0.6603, 0.8832, 0.7693], ["O", 0.3834, 0.5333, 0.043], ["Sc", 0.4, 0.5085, 0.8749], ["O", 0.439, 0.1186, 0.8756], ["Sm", 0.5311, 0.4851, 0.1535], ["Sc", 0.3233, 0.2479, 0.7855], ["O", 0.3863, 0.1438, 0.6475], ["O", 0.1055, 0.3359, 0.3545], ["O", 0.8438, 0.8501, 0.9346], ["Sm", 0.0047, 0.8842, 0.0382], ["O", 0.6334, 0.3642, 0.0455], ["Sm", 0.5103, 0.2656, 0.5587], ["O", 0.1393, 0.9779, 0.6891], ["Sc", 0.8071, 0.9745, 0.8217], ["O", 0.0637, 0.7304, 0.9295], ["O", 0.3692, 0.8072, 0.131], ["Sm", 0.7566, 0.3312, 0.3905], ["O", 0.1985, 0.9413, 0.9539], ["O", 0.729, 0.3872, 0.8158], ["O", 0.4016, 0.4206, 0.5254], ["O", 0.3788, 0.4862, 0.2885], ["Sc", 0.9818, 0.6336, 0.0935], ["O", 0.9134, 0.1013, 0.7154], ["O", 0.1596, 0.4953, 0.5297], ["O", 0.8861, 0.8494, 0.694], ["Sm", 0.5156, 0.0061, 0.7189], ["Sm", 0.1985, 0.8146, 0.8], ["O", 0.9146, 0.3368, 0.0068], ["Sm", 0.5226, 0.5471, 0.4416], ["O", 0.7478, 0.1242, 0.9223], ["Sc", 0.0096, 0.3825, 0.2092], ["O", 0.3745, 0.0926, 0.1183], ["O", 0.7986, 0.9549, 0.4777], ["Sc", 0.8519, 0.8708, 0.3126], ["O", 0.4728, 0.3579, 0.7927], ["O", 0.182, 0.2098, 0.8949], ["Sm", 0.5573, 0.8239, 0.1979], ["O", 0.6552, 0.4789, 0.3126], ["O", 0.0761, 0.2341, 0.1323], ["O", 0.2533, 0.4145, 0.828], ["O", 0.9473, 0.0042, 0.2051], ["O", 0.3046, 0.635, 0.7886], ["O", 0.6319, 0.1662, 0.6957], ["Sc", 0.2838, 0.3909, 0.4007], ["O", 0.1078, 0.7591, 0.1639], ["O", 0.8723, 0.7534, 0.1753], ["O", 0.8876, 0.3245, 0.536], ["O", 0.3328, 0.2123, 0.4071], ["O", 0.0384, 0.8308, 0.431], ["Sc", 0.6442, 0.5179, 0.7086], ["Sm", 0.9364, 0.6731, 0.7941], ["Sm", 0.6804, 0.7401, 0.934], ["Sm", 0.2749, 0.6456, 0.1698], ["O", 0.3937, 0.8685, 0.7978], ["Sc", 0.1719, 0.5247, 0.7096], ["Sm", 0.4039, 0.9414, 0.9884], ["O", 0.8934, 0.5146, 0.2104], ["Sc", 0.1552, 0.8649, 0.3036], ["O", 0.991, 0.0615, 0.9513], ["Sc", 0.0741, 0.1055, 0.7942], ["O", 0.563, 0.6503, 0.5986], ["O", 0.5452, 0.614, 0.8347], ["Sc", 0.6387, 0.0123, 0.4073], ["Sm", 0.7197, 0.7881, 0.5894], ["O", 0.6297, 0.1904, 0.4202], ["Sc", 0.7647, 0.6252, 0.2558], ["O", 0.1098, 0.5019, 0.1034], ["O", 0.8817, 0.2512, 0.261], ["O", 0.2772, 0.9519, 0.422], ["O", 0.0254, 0.4862, 0.7965], ["O", 0.6371, 0.6464, 0.1239], ["O", 0.7664, 0.6366, 0.7147], ["Sm", 0.969, 0.9611, 0.5681], ["O", 0.8451, 0.6022, 0.9656], ["O", 0.4843, 0.9628, 0.3251], ["O", 0.0962, 0.6913, 0.6741], ["Sm", 0.0978, 0.3848, 0.9433], ["Sm", 0.7972, 0.257, 0.6922], ["Sc", 0.4091, 0.8297, 0.4411], ["O", 0.1532, 0.2378, 0.6627], ["Sm", 0.5908, 0.2373, 0.8975], ["O", 0.0522, 0.1258, 0.4698], ["O", 0.7675, 0.7246, 0.3984], ["Sm", 0.195, 0.107, 0.0563]]}, "structure_after_r2scan": {"lattice_angstrom": [[11.7, -0.151, -0.016], [-0.151, 11.206, -0.101], [-0.016, -0.101, 11.53]], "sites_fractional": [["O", 0.4839, 0.7089, 0.3469], ["Sc", 0.0563, 0.3122, 0.518], ["Sc", 0.4324, 0.7165, 0.7093], ["Sc", 0.7852, 0.4384, 0.9844], ["O", 0.5823, 0.8734, 0.0148], ["O", 0.316, 0.7599, 0.5819], ["O", 0.1811, 0.0383, 0.2371], ["Sc", 0.3562, 0.071, 0.2944], ["Sc", 0.0435, 0.1392, 0.2849], ["Sm", 0.2314, 0.0899, 0.5471], ["O", 0.7038, 0.956, 0.2555], ["O", 0.2467, 0.7203, 0.3581], ["Sc", 0.165, 0.6911, 0.5091], ["Sm", 0.8683, 0.1518, 0.0687], ["O", 0.5475, 0.9122, 0.5455], ["O", 0.6566, 0.4083, 0.573], ["O", 0.6676, 0.8922, 0.7678], ["O", 0.3799, 0.5184, 0.0421], ["Sc", 0.3915, 0.5114, 0.8738], ["O", 0.4261, 0.1273, 0.8826], ["Sm", 0.5285, 0.4702, 0.153], ["Sc", 0.3265, 0.2482, 0.7898], ["O", 0.3819, 0.1461, 0.653], ["O", 0.1127, 0.3345, 0.3495], ["O", 0.8511, 0.8468, 0.9275], ["Sm", 0.0131, 0.8864, 0.0366], ["O", 0.6475, 0.3521, 0.0575], ["Sm", 0.5088, 0.2657, 0.5566], ["O", 0.132, 0.984, 0.6928], ["Sc", 0.818, 0.9783, 0.8215], ["O", 0.0666, 0.7247, 0.9302], ["O", 0.3746, 0.8007, 0.1327], ["Sm", 0.7645, 0.3295, 0.383], ["O", 0.2008, 0.9405, 0.9636], ["O", 0.7215, 0.3978, 0.8261], ["O", 0.4034, 0.4265, 0.528], ["O", 0.3782, 0.4775, 0.2914], ["Sc", 0.9833, 0.633, 0.1015], ["O", 0.9085, 0.1086, 0.7088], ["O", 0.1634, 0.4926, 0.5275], ["O", 0.8845, 0.8472, 0.6901], ["Sm", 0.5182, 0.0063, 0.7206], ["Sm", 0.1981, 0.8174, 0.7986], ["O", 0.9131, 0.3344, 0.002], ["Sm", 0.5297, 0.549, 0.4408], ["O", 0.7455, 0.1195, 0.9167], ["Sc", 0.0158, 0.3819, 0.2115], ["O", 0.3879, 0.0985, 0.1288], ["O", 0.7951, 0.952, 0.4708], ["Sc", 0.8409, 0.8775, 0.3027], ["O", 0.4709, 0.3654, 0.7967], ["O", 0.1806, 0.2099, 0.8872], ["Sm", 0.5622, 0.8175, 0.2008], ["O", 0.6579, 0.4761, 0.31], ["O", 0.0767, 0.234, 0.1261], ["O", 0.2512, 0.4139, 0.8227], ["O", 0.9497, 0.0003, 0.2093], ["O", 0.2988, 0.6331, 0.7824], ["O", 0.6273, 0.1771, 0.6995], ["Sc", 0.2862, 0.3908, 0.4069], ["O", 0.1074, 0.7558, 0.1696], ["O", 0.8711, 0.7522, 0.1757], ["O", 0.8923, 0.3324, 0.5298], ["O", 0.3387, 0.2123, 0.4105], ["O", 0.0517, 0.8251, 0.4405], ["Sc", 0.6298, 0.5187, 0.719], ["Sm", 0.9351, 0.6688, 0.7939], ["Sm", 0.6845, 0.7364, 0.9296], ["Sm", 0.2752, 0.6359, 0.1765], ["O", 0.3957, 0.866, 0.8016], ["Sc", 0.1687, 0.5177, 0.705], ["Sm", 0.4087, 0.9373, 0.9945], ["O", 0.8975, 0.5108, 0.2147], ["Sc", 0.1542, 0.8623, 0.3071], ["O", 0.9835, 0.0601, 0.9353], ["Sc", 0.066, 0.1177, 0.7854], ["O", 0.5586, 0.6516, 0.6057], ["O", 0.5306, 0.6186, 0.8339], ["Sc", 0.6378, 0.0108, 0.4081], ["Sm", 0.7143, 0.7906, 0.5936], ["O", 0.6344, 0.188, 0.4233], ["Sc", 0.7659, 0.6192, 0.2476], ["O", 0.1082, 0.5031, 0.1088], ["O", 0.8927, 0.249, 0.2588], ["O", 0.2799, 0.9525, 0.4146], ["O", 0.023, 0.4764, 0.7866], ["O", 0.64, 0.6351, 0.1205], ["O", 0.7499, 0.6415, 0.7367], ["Sm", 0.9652, 0.9627, 0.5617], ["O", 0.8554, 0.598, 0.9738], ["O", 0.4858, 0.9622, 0.3292], ["O", 0.0967, 0.6852, 0.6723], ["Sm", 0.0956, 0.3875, 0.9424], ["Sm", 0.7952, 0.2739, 0.6897], ["Sc", 0.4039, 0.8309, 0.4394], ["O", 0.1437, 0.244, 0.6547], ["Sm", 0.5917, 0.239, 0.9003], ["O", 0.0539, 0.1276, 0.4597], ["O", 0.7459, 0.7278, 0.381], ["Sm", 0.2146, 0.1185, 0.0537]]}, "run_times": ["r²SCAN and HSE06 on the channel's crystal in our DFT code (4 atoms): 11 s on 16 vCPUs (Intel Xeon).", "melt, quench and vibrations of the glass with PET-MAD, 6 runs (100 atoms): 1,790 to 2,285 s each on 4 vCPUs (AMD EPYC).", "r²SCAN relaxation of the glass in our DFT code, 6 runs (100 atoms): 127 to 867 s each on 16 vCPUs (AMD EPYC, Intel Xeon).", "levels of the glass in our DFT code, once with HSE06 and twice with dielectric-dependent PBE0, 6 runs (100 atoms): 235 to 692 s each on 16 vCPUs (AMD EPYC, Intel Xeon).", "melt and quench of the insulator on the channel with PET-MAD, 10 runs (282 atoms): 685 to 1,820 s each on 16 vCPUs (AMD EPYC, Intel Xeon).", "r²SCAN relaxation of the stack in our DFT code, 10 runs (372 atoms): 380 to 919 s each on 16 vCPUs (AMD EPYC, Intel Xeon)."]}